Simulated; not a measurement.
{"formula": "Cr2IrB2", "space_group": "Cmcm", "property": "magnetic moments under pressure", "method": {"name": "r²SCAN, from cells of slightly less and more volume with the shape and atoms relaxed, at 0 K", "program": "dft", "known_error": "In our tests of r²SCAN on three strongly magnetic metals, the net moment's fall with pressure was within 12% of the measured one in two of them, but three times too small in YFe₂, and in 29 crystals whose d ln m/d ln V was 1 or more, another meta-GGA found no magnetic order in half, and typically differed by a factor of two in the rest."}, "notes": ["The values leave out spin–orbit coupling.", "The remaining notes are on the crystal's structure and ground state.", "r²SCAN puts the magnetic metals Cr, Fe and Co too low in energy beside many of their compounds, so one that has been made can seem unstable, most of all where that element is among its competing phases.", "A non-collinear magnetic order, of which none was calculated, may be lower.", "r²SCAN can give a metal moments that are too large, or that the real one lacks, and can choose the wrong order."], "values": {"log_moment_slope_with_log_volume": 2.71, "hydrostatic_bulk_modulus_GPa": 227}, "structure": {"cell": {"a": 2.948, "b": 10.011, "c": 13.476}, "sites": [["Cr", "4c", 0, 0.0072, 0.25], ["Cr", "4c", 0, 0.7376, 0.25], ["Cr", "8f", 0, 0.17, 0.5578], ["Ir", "8f", 0, 0.4406, 0.5922], ["B", "8f", 0, 0.2023, 0.1326], ["B", "8f", 0, 0.367, 0.1804]], "relaxed_in": "r²SCAN", "starting_structure": "a calculated one from the Materials Project"}, "ground_state": {"method": "r²SCAN", "program": "dft", "energy_above_hull_meV_per_atom": 2, "magnetic_order": "antiferromagnetic"}, "notes_on_the_results": {"notes": ["With 2% less and more volume (steps of 0.02 in ln V), and the shape and atoms relaxed, in the same magnetic order, the pressure changes by +4.79 and −4.29 GPa, which is a bulk modulus of 227 GPa. Each 1% of volume changes a by 0.66%, b by 0.17% and c by 0.17%.", "The integral of the spin density's size, which is 0.83 μB per atom, changes by −5.42% when squeezed and by +5.41% when stretched, so d ln m/d ln V is 2.71."]}, "run_times": {"this_property": ["r²SCAN relaxation in a fixed cell, 8 runs (40 atoms, 216 k-points, spin-polarised): from 78 s (2 steps) to 2.5 min (5 steps) on 16 vCPUs (AMD EPYC), summing to 14 min."]}}